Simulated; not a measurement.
{"formula": "Na3BiCl6", "space_group": "R-3", "property": "electric field gradients and quadrupole couplings", "method": {"name": "r²SCAN+rVV10", "program": "dft", "known_error": "In our tests on 74 crystals, 83 quadrupole couplings of various elements lay typically 10% from the measured ones, and within 25% four times in five, though small ones can be far off."}, "notes": ["The gradients are for atoms at rest. Vzz is the tensor's principal value of largest size. A coupling is the size of eQVzz/h, for the isotope's tabulated quadrupole moment Q (Stone, IAEA, INDC(NDS)-0833, 2021, and for Bi arXiv:2503.19488). A site's number counts its element's sites in the structure's order. The gradients are calculated with harder PAW data than usual, which can change the gradients at elements other than Bi by about a tenth.", "Spin–orbit coupling is left out, which can move the gradients at and beside Bi. In our tests it moved some heavy elements' by next to nothing, and Bi's in Bi₂Se₃ by over half.", "The remaining notes are on the crystal's structure and ground state.", "Without spin–orbit coupling, the gap in r²SCAN+rVV10 of a compound of Pb, Bi or Po can be far wider than the real one, as it is in PbTe and Bi₂Te₃.", "With spin–orbit coupling a gap in r²SCAN+rVV10 is usually too narrow, so it needn't be nearer the real one than the gap without."], "caution": "The crystal's structure or ground state is in some doubt; see the notes after the results.", "values": {"sites": {"Na1": {"Vzz_1e21_V_per_m2": 0.013, "asymmetry": 0.0, "isotope": "23Na", "quadrupole_coupling_size_MHz": 0.034, "highest_NQR_line_MHz": 0.017}, "Na2": {"Vzz_1e21_V_per_m2": 0.43, "asymmetry": 0.0, "isotope": "23Na", "quadrupole_coupling_size_MHz": 1.07, "highest_NQR_line_MHz": 0.537}, "Bi": {"Vzz_1e21_V_per_m2": -5.85, "asymmetry": 0.0, "Vzz_axis": "along c", "isotope": "209Bi", "quadrupole_coupling_size_MHz": 59.7, "highest_NQR_line_MHz": 9.95}, "Cl": {"Vzz_1e21_V_per_m2": 9.16, "asymmetry": 0.1, "isotope": "35Cl", "quadrupole_coupling_size_MHz": 18.1, "highest_NQR_line_MHz": 9.07}}}, "structure": {"cell": {"a": 6.973, "c": 19.051}, "sites": [["Na", "3a", 0, 0, 0], ["Na", "6c", 0, 0, 0.3076], ["Bi", "3b", 0, 0, 0.5], ["Cl", "18f", 0.0197, 0.3164, 0.5876]], "relaxed_in": "r²SCAN+rVV10", "starting_structure": "a calculated one, made by putting other elements into a structure from the Materials Project or the Crystallography Open Database and relaxing it with the learned potential PET-OMat"}, "ground_state": {"method": "r²SCAN+rVV10", "program": "dft", "energy_above_hull_meV_per_atom": 20, "magnetic_order": "none"}, "notes_on_the_results": {"notes": ["By Löwdin's projections, Bi's p orbital along the axis of Vzz holds 0.62 electrons, and the two across it 0.58 each on average. These counts move charge from anions to cations, so they compare only between sites with like neighbours, and to about 0.03 electron. In our tests an imbalance of under 0.2 electron followed the gradient poorly.", "The remaining notes are on the crystal's structure and ground state.", "Another structure of this formula, one built by analogy with a form of Na₃GdI₆, in space group C2, lies 11 meV per atom below the crystal."]}, "run_times": {"this_property": ["r²SCAN+rVV10 single point with electric field gradients (10 atoms, 162 k-points, 800 eV cutoff): 70 s on 4 vCPUs (Intel Xeon).", "r²SCAN+rVV10 single point (10 atoms, 162 k-points): 32 s on 4 vCPUs (Intel Xeon).", "Together these used 6.8 vCPU-minutes."]}}